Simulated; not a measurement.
{"formula": "PtGe2", "space_group": "Pnnm", "property": "barrier to an atom's migration", "of": {"atom": "Ge", "mechanism": "interstitial", "path": "the easiest that leads in all three directions"}, "method": {"name": "r²SCAN in a supercell, on paths from nudged elastic bands in the learned potential PET-MAD", "program": "The DFT code, with UPET 0.3.1 and ASE 3.30 for the paths"}, "notes": ["The barrier is the least energy, above the lowest form of one isolated interstitial, at which the hops that were found join into one network in three directions. The energy to make the interstitial, its binding to other defects, and zero-point motion are left out.", "The supercell has 48 atoms and repeats every 10.3 Å, with the crystal's lattice held. The interstitial is neutral, since the crystal is a metal.", "The potential's own figures, the hops' lengths and the size corrections come from structures that the learned potential PET-MAD relaxed and DFT didn't. The potential was trained on r²SCAN.", "Each energy has its own size correction, for the strain between the defect and its periodic copies, which the potential finds in a cell of 288 atoms.", "The search follows a limited number of forms and hops, and can miss a lower path.", "Fixed settings of the search for hops, unless a run says otherwise: BFGS relaxes the defect's forms to 0.015 eV/Å or for 150 steps, whichever comes first. Each hop is first relaxed halfway along, in up to 5 of the roomiest ways past the atoms in between. Only hops that may bear on a barrier, and a few more, get a band, by one of those ways. Another way gets one only if its middle lies below that band's top, so a lower way can be missed. A band starts with 5 to 9 images between its ends, and has springs of 1 eV/Å² and the improved tangent. FIRE moves it to 0.3 eV/Å or for 25 steps, and then, with its top image climbing and looser limits for the others, to 0.04 eV/Å or for 80 steps. A band that passes a resting place is split there. A top image that hasn't settled is then moved on its own, by BFGS. A hop is given up if its ends relax to other places, if over 0.12 eV/Å is left on its top image, or if an atom jumps over 2.2 Å between images. In a larger cell BFGS relaxes each form and saddle to 0.01 eV/Å or for 110 steps, with a saddle kept from moving along its band. Any band still running 120 minutes into the search is stopped, and so is any relaxation at 180 minutes.", "Fixed settings of DFT's correction of a hop: it takes up to 10 quasi-Newton steps, which start from the potential's force constants and move no atom over 0.2 Å. They end once the next is predicted to change the energy by under 0.02 eV, or 0.06 after the last that is allowed, and that change is added. A saddle whose first forces reach 0.15 eV/Å (rms) is also tested by a step off it, if any step is left.", "The values leave out spin–orbit coupling."], "caution": "Some of these results are doubtful; see the notes after them.", "values": {"barrier_in_all_three_directions_eV": 0.41, "hops_calculated_in_DFT": [{"between": "form A and form B", "atoms_move_by_Å": [1.56, 1.18], "saddle_above_the_lowest_form_eV": 0.25}, {"between": "form A and form B", "atoms_move_by_Å": [1.54, 0.82], "saddle_above_the_lowest_form_eV": 0.37}, {"between": "form B and form B", "atoms_move_by_Å": [2.14, 1.98], "saddle_above_the_lowest_form_eV": 0.41}], "neighbours_of_the_atom_that_moves_farthest": {"at_the_limiting_saddle": "3 Ge at 2.40 to 2.69 Å and 2 Pt at 2.64 to 2.68 Å", "nearest_other_atom_there": "Ge at 3.15 Å", "nearest_Ge_when_it_is_on_its_lattice_site": "1 at 2.50 Å"}, "size_correction_in_the_barrier_eV": 0.07, "by_the_learned_potential_alone": {"barrier_in_all_three_directions_eV": 0.48, "energies_along_the_limiting_hop_without_size_correction_eV": [0.33, 0.41, 0.38, 0.36, 0.26, 0.29, 0.32, 0.35, 0.35], "limiting_hop_bows_by_Å": 0.2}}, "structure": {"cell": {"a": 5.763, "b": 6.227, "c": 2.962}, "sites": [["Pt", "2a", 0, 0, 0], ["Ge", "4g", 0.168, 0.3732, 0]], "relaxed_in": "r²SCAN", "starting_structure": "a measured one from the Crystallography Open Database"}, "ground_state": {"method": "r²SCAN", "program": "dft", "energy_above_hull_meV_per_atom": 16, "magnetic_order": "none"}, "notes_on_the_results": {"notes": ["As the potential relaxes it, without DFT, the interstitial can rest in several forms. Form A is a pair of Ge atoms 2.46 Å apart, in place of one on a site of Ge. Form B, which is 0.25 eV higher, is at (0.40, 0.14, 0.00), with 5 Ge at 2.42 to 2.54 Å and 3 Pt at 2.51 to 2.77 Å. Form C, which is 0.36 eV higher, is a pair of Ge atoms 2.48 Å apart, in place of one on a site of Ge.", "The path passes a resting place that DFT didn't calculate, and that the potential, on a structure that it alone relaxed, puts within 0.24 eV of the lowest form. If DFT had it lower than that form, the barrier would be higher by the difference.", "In the potential, and before any correction for the cell's size, the limiting hop has a resting place on the way, 0.15 eV below the saddle.", "On the potential's interstitial and saddle, r²SCAN found forces of 0.13 eV/Å (rms). Relaxing them in r²SCAN moved atoms by up to 0.08 Å. That took 1 step for the interstitial and 1 step for the saddle.", "Of 22 candidate hops, the potential has a finished band for 12. With no correction for the cell's size, it has the limiting hop's top at 0.41 eV. The lowest hops that this calculation left to the potential are one from form A to form C, of 1.23 Å in the ac plane, with its top at 0.39 eV; one from form A to form C, in which 3 atoms move, but not in step, by 1.35, 1.18 and 1.08 Å, at 0.43 eV; one from form B to form C, in which 2 atoms move together, by 1.39 and 1.35 Å, at 0.47 eV. Those with no finished band include one from form A to form C, in which 3 atoms move, by 1.94, 1.54 and 1.35 Å, whose roughly relaxed middle lies at 0.39 eV.", "The easiest path, which crosses the crystal along c, takes 0.25 eV, by a calculation that rests partly on structures which only the potential relaxed.", "In the supercell the potential has 0.35 eV for the saddle that limits its own easiest path, and on the same structures, with no atom moved, a second potential, PET-OMat, has 0.31 eV.", "The remaining notes are on the crystal's structure and ground state.", "Learned potentials relaxed some other structures of this formula and put them higher, and DFT didn't calculate them, so one may still be lower."]}, "run_times": {"this_property": ["The learned potential PET-MAD, relaxations and nudged elastic bands for an interstitial's hops, then single points of the smaller cell in PET-OMat (49 atoms, at least 12 paths, minima and saddles relaxed again with 289 atoms): 9.1 min on 16 vCPUs (AMD EPYC).", "The learned potential PET-MAD, finite-difference Hessian to precondition DFT's steps, 4 runs (49 atoms): 23 to 29 s each on 4 vCPUs, summing to 1.7 min.", "r²SCAN single point, 9 runs (49 atoms, 72 k-points): 71 s to 2.2 min each on 16 vCPUs (AMD EPYC), summing to 14 min.", "Together these used 6.4 vCPU-hours."]}}